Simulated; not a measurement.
{"formula": "VFeCoBe", "space_group": "F-43m", "property": "spin–orbit splittings at the band edges", "method": {"name": "r²SCAN with spin–orbit coupling", "program": "dft", "known_error": "In our tests on 11 semiconductors with no atom heavier than tellurium, r²SCAN's split-off energies were typically 5% under the measured ones (in Carrier and Wei, arXiv:cond-mat/0403409), while its gaps are usually too narrow, and its spin splittings have had only one test against measurement (Sakano et al., arXiv:1205.3005)."}, "notes": ["The bands, and so the gap, were made self-consistent with spin–orbit coupling, with no atom moved.", "Coordinates of k are in the reciprocal axes of the conventional cell.", "The remaining notes are on the crystal's structure and ground state.", "r²SCAN puts the magnetic metals Cr, Fe and Co too low in energy beside many of their compounds, so one that has been made can seem unstable, most of all where that element is among its competing phases.", "In an intermetallic compound, boride, carbide or silicide of a transition metal, the gap in r²SCAN can be too wide as well as too narrow."], "structure": {"cell": {"a": 5.436}, "sites": [["V", "4a", 0, 0, 0], ["Fe", "4c", 0.25, 0.25, 0.25], ["Co", "4d", 0.75, 0.75, 0.75], ["Be", "4b", 0.5, 0.5, 0.5]], "relaxed_in": "r²SCAN", "starting_structure": "a calculated one from the Alexandria database"}, "values": {"r²SCAN_gap_without_the_coupling_eV": 0.22, "r²SCAN_gap_with_the_coupling_eV": 0.18, "valence_top_at": "Γ", "conduction_bottom_at": "near k = (0.67, 0, 0)", "valence_split_off_energy_eV": 0.051, "valence_spin_splitting_meV": 0, "valence_spin_splitting_coefficient_α_eV_Å": "under 0.05", "conduction_spin_splitting_meV": 0}, "ground_state": {"method": "r²SCAN", "program": "dft", "energy_above_hull_meV_per_atom": 41, "magnetic_order": "none"}, "notes_on_the_results": {"notes": ["Without the coupling, the valence edge at Γ is a threefold level. With it, the edge there is twofold, counting spins, and a fourfold level lies 51 meV lower, which is the split-off energy. The coupling has the reverse of its sign in p orbitals, so papers often give this energy a minus sign.", "Without the coupling, the conduction edge isn't a threefold level that lies clear of the other bands, so it gets no split-off energy.", "Spins at the valence edge: the band's two branches lie within 1 meV of each other. Near Γ they have no splitting that is linear in k, or one with a coefficient under 0.05 eV Å.", "Spins at the conduction edge: the band's two branches lie within 1 meV of each other. The edge is a valley away from the k-points at which time reversal makes them meet, so it has no linear coefficient."]}, "run_times": {"this_property": ["r²SCAN+SOC single point with band energies (4 atoms, 7×7×7 k-mesh, with a search for the band edges over many further k-points): 14 s on 4 vCPUs (Intel Xeon)."]}}